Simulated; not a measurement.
{"material": "P4₂/mnm IrO₂(101) on P6₃/mmc Re(10-10)", "family": "joints between two conductors", "design": {"substrate": "Re", "film": "IrO2", "fit": 1}, "method": "One abrupt interface between two stoichiometric slabs in vacuum, at 0 K, with the film strained to the substrate. Indices are on the axes of each space group's standard setting. Each crystal was relaxed beforehand in r²SCAN+rVV10 in VASP. The learned potential PET-MAD ranked its faces and endings, and with D3 chose the arrangement, and but for magnetic metals and some other magnets set the film's thinning and inner displacements and each slab's far face, which DFT holds as they are. r²SCAN+rVV10 in our DFT code (PAW, 480 eV, dipole correction) relaxed up to 6 Å on each side of the interface, and the same atoms of each slab alone, for up to three pairs of endings. The values are those of the pair with the highest work of separation less the cost of its two cuts, which is the potential's less what the bare slabs gain in DFT.", "check_against_measurements": {"summary": "The works were compared with published values for 30 pairs. The 6 pairs of solid elements, whose values rest on estimated surface energies, were 0.27 J/m² off (root mean square), but the 24 of a metal on a carbide, nitride or boride, mostly measured as liquid drops and then raised by 28% (the median by which the solid metals' calculated surface energies exceed their liquids' measured surface tensions), were 1.3 J/m² too high on average, and their differences hardly beat predicting none (1.15 against 1.26 J/m²). The work functions of 41 faces, nearly all of elements, were 0.31 eV off, and 0.11 eV too low on average. Works between other compounds, and the distance, are unchecked. About a fifth of the library was added after this comparison: most of its magnets, ordered alloys and semimetals, every crystal of over 24 atoms, and those with Pr, Nd or a noble gas.", "properties": {"work of separation": {"bar": "missed, with an error in a change of 1.18 J/m², against a bar of 0.45 and 1.44 for predicting no change", "least_change_taken_as_resolved": "1.45 J/m²"}, "contact potential": {"bar": "missed, with an error in a change of 0.41 eV, against a bar of 0.30 and 0.82 for predicting no change", "least_change_taken_as_resolved": "0.45 eV"}}}, "warnings": ["Nothing tests how far the two crystals would react in time, or whether this interface could be grown. Other faces, endings or oxygen contents can give very different values."], "substrate": {"formula": "Re", "space_group": "P6_3/mmc", "lattice_lengths_A": [2.751, 2.751, 4.448], "face": "(10-10)", "cells_in_the_ending": 1, "outer_planes_before_relaxing": "Re, Re at 0.8 Å, Re at 2.4 Å", "bare_work_function_eV": 4.84}, "film": {"formula": "IrO2", "space_group": "P4_2/mnm", "lattice_lengths_A": [4.47, 4.47, 3.159], "face": "(101)", "cells_in_the_ending": 1, "outer_planes_before_relaxing": "O₂, Ir₂ at 0.8 Å, O₂ at 1.6 Å, O₂ at 2.6 Å", "on_the_relaxed_bare_face": "each element's outermost atom lies at a depth of 0.0 Å for O and 0.8 Å for Ir", "note": "The lattice lengths are the unstrained crystal's, and the bare levels the strained film's.", "bare_work_function_eV": 5.39}, "fit": "1 cell of IrO₂(101) on 2 of Re(10-10), with [010] along [0001], in 24.5 Å² and 50 atoms; the film is strained by +0.5% and −0.5% in the plane and +0.0% along its normal", "values": {"work_of_separation_J_per_m2": 4.36, "shortest_distance_across_A": 2.17, "contact_potential_eV": 0.56}, "standard_errors": {}, "definitions": {"work_of_separation_J_per_m2": "The energy to part the interface into two relaxed slabs, with the film still strained.", "shortest_distance_across_A": "The shortest distance between an atom of the substrate and one of the film.", "contact_potential_eV": "The film's work function less the substrate's, on the bare faces that join."}, "search": ["the learned potential PET-MAD, with D3's dispersion, relaxed 32 placings, and has a work of separation of 4.68 J/m² for this one", "Re ends, before relaxing and in one cell of its face, in Re, Re at 0.8 Å, Re at 2.4 Å", "IrO₂ ends, before relaxing and in one cell of its face, in O₂, Ir₂ at 0.8 Å, O₂ at 1.6 Å, O₂ at 2.6 Å"], "other_endings": [], "bonding": "shortest distance across 2.17 Å (O–Re, the film's atom first); contacts within 1.17 times their covalent radii and 0.7 Å of both atoms' shortest: O–Re 16.3 per nm² at 2.17–2.18 Å, Ir–Re 8.2 per nm² at 2.48 Å", "structure": {"cell_A": [[0.0, 4.448, 0.0], [-5.502, 0.0, 0.0], [0.0, 0.0, 38.4]], "symbols": "Re Re Re Re Re Re Re Re Re Re Re Re Re Re Re Re Re Re Re Re O O Ir Ir O O O O Ir Ir O O O O Ir Ir O O O O Ir Ir O O O O Ir Ir O O", "substrate_atoms": 20, "positions_from_the_learned_potential_A": [[-5.5, 3.33, 7.44], [-1.38, 1.11, 8.08], [-1.38, 3.33, 9.66], [-2.75, 1.11, 10.47], [-0.0, 3.34, 12.08], [-1.37, 1.11, 12.86], [-1.35, 3.33, 14.47], [-2.72, 1.11, 15.26], [-0.1, 3.37, 16.81], [-1.36, 1.23, 17.59], [-2.75, 3.33, 7.44], [-4.13, 1.11, 8.08], [-4.13, 3.33, 9.66], [-5.5, 1.11, 10.47], [-2.75, 3.34, 12.08], [-4.13, 1.11, 12.86], [-4.1, 3.34, 14.47], [-5.47, 1.12, 15.26], [-2.85, 3.31, 16.81], [-4.11, 1.0, 17.59], [-1.02, 1.36, 30.96], [-3.78, 0.88, 30.96], [-5.31, 0.12, 30.15], [-2.56, 2.11, 30.15], [-4.2, 3.1, 29.38], [-1.45, 3.58, 29.38], [-2.82, 1.39, 28.35], [-0.07, 0.84, 28.35], [-1.7, 4.43, 27.59], [-4.45, 2.25, 27.59], [-0.56, 3.08, 26.78], [-3.31, 3.6, 26.78], [-4.67, 1.36, 25.8], [-1.92, 0.87, 25.8], [-3.53, 0.01, 25.0], [-0.78, 2.23, 25.0], [-2.39, 3.08, 24.2], [-5.14, 3.6, 24.2], [-1.0, 1.36, 23.21], [-3.75, 0.88, 23.21], [-5.34, 4.45, 22.41], [-2.59, 2.24, 22.41], [-4.17, 3.13, 21.63], [-1.42, 3.55, 21.63], [-2.8, 1.41, 20.58], [-0.05, 0.82, 20.58], [-1.69, 0.05, 19.73], [-4.44, 2.18, 19.73], [-0.62, 2.93, 18.83], [-3.37, 3.75, 18.83]], "relaxed_positions_A": [[-5.5, 3.33, 7.44], [-1.38, 1.11, 8.08], [-1.38, 3.33, 9.66], [-2.75, 1.11, 10.47], [0.0, 3.34, 12.08], [-1.37, 1.1, 12.88], [-1.35, 3.33, 14.46], [-2.73, 1.11, 15.28], [-0.09, 3.38, 16.82], [-1.3, 1.24, 17.63], [-2.75, 3.33, 7.44], [-4.13, 1.11, 8.08], [-4.13, 3.33, 9.66], [-5.5, 1.11, 10.47], [-2.75, 3.34, 12.08], [-4.12, 1.12, 12.88], [-4.1, 3.34, 14.46], [-5.48, 1.11, 15.28], [-2.84, 3.29, 16.82], [-4.05, 0.99, 17.63], [-1.19, 1.36, 30.94], [-3.94, 0.88, 30.93], [-5.48, 0.12, 30.13], [-2.73, 2.1, 30.13], [-4.36, 3.1, 29.35], [-1.61, 3.57, 29.36], [-2.99, 1.39, 28.33], [-0.23, 0.83, 28.33], [-1.86, 4.43, 27.57], [-4.61, 2.24, 27.57], [-0.73, 3.08, 26.76], [-3.48, 3.59, 26.76], [-4.83, 1.36, 25.77], [-2.09, 0.86, 25.77], [-3.69, 0.0, 24.97], [-0.94, 2.22, 24.97], [-2.55, 3.08, 24.17], [-5.3, 3.59, 24.17], [-1.17, 1.35, 23.2], [-3.92, 0.88, 23.2], [-5.51, 4.44, 22.39], [-2.76, 2.23, 22.39], [-4.32, 3.14, 21.61], [-1.57, 3.54, 21.61], [-3.01, 1.38, 20.61], [-0.26, 0.85, 20.61], [-1.89, 0.06, 19.73], [-4.64, 2.17, 19.73], [-0.75, 2.96, 18.84], [-3.5, 3.71, 18.84]], "largest_force_eV_per_A": 0.05}, "run_times": ["structure search with the learned potential PET-MAD and D3 (50 atoms): 136 s on 16 vCPUs (AMD EPYC).", "r²SCAN+rVV10 relaxation of a slab in our DFT code, 3 runs (20 to 50 atoms): 38 to 111 s each on 16 vCPUs (AMD EPYC).", "r²SCAN+rVV10 single point of a slab in our DFT code, 3 runs (20 to 50 atoms): 24 to 57 s each on 16 vCPUs (AMD EPYC)."]}